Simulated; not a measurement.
{"formula": "RbCuCrCl6", "space_group": "C2", "property": "band gap", "method": {"name": "HSE06, without phonons or spin–orbit coupling", "program": "dft", "known_error": "In our tests on 44 magnetic insulators of 3d metals, HSE06 missed the measured gap, mostly an edge of absorption, by 0.7 eV on average, and was usually too wide."}, "notes": ["Whether the gap is direct is judged in the zone of the magnetic cell, which is twice as large as the crystal's primitive cell and folds its bands.", "Excitations within a partly filled d shell can absorb light far below this gap.", "The remaining notes are on the crystal's structure and ground state.", "r²SCAN binds monovalent Cu in halides too weakly against divalent Cu and the metal, by 0.3 to 0.5 eV for each Cu atom in our tests against measurement. So it makes the real CuCl, CuBr and CuI unstable, and halides with less Cu too stable.", "r²SCAN+U+rVV10 can choose the wrong magnetic order, or give one to a crystal that really has none."], "caution": "The crystal's structure or ground state is in some doubt; see the notes after the results.", "structure": {"cell": {"a": 6.395, "b": 10.376, "c": 7.282, "beta": 92.93}, "sites": [["Rb", "2a", 0, 0, 0], ["Cu", "2b", 0, 0.6885, 0.5], ["Cr", "2b", 0, 0.3515, 0.5], ["Cl", "4c", 0.127, 0.525, 0.6884], ["Cl", "4c", 0.1605, 0.2078, 0.7054], ["Cl", "4c", 0.1898, 0.8433, 0.6651]], "relaxed_in": "r²SCAN+U+rVV10 (U = 1 eV on Cr)", "starting_structure": "a calculated one from the Alexandria database"}, "values": {"band_gap_eV": 2.86, "gap_type": "indirect, but nearly direct", "least_direct_gap_eV": 2.88, "sizes_of_the_largest_moments_within_atomic_spheres_μB": {"Cr": 2.73, "Cu": 0.68}}, "ground_state": {"method": "r²SCAN+U+rVV10", "program": "dft", "energy_above_hull_meV_per_atom": 52, "band_gap_eV": 0.93, "magnetic_order": "antiferromagnetic"}, "notes_on_the_results": {"notes": ["The remaining notes are on the crystal's structure and ground state.", "The crystal's relaxation began in space group P312 with 9 atoms in the primitive cell, and didn't keep that symmetry."]}, "run_times": {"this_property": ["HSE06 single point with band energies (18 atoms, 24 k-points, bands at 6 k-points, spin-polarised): 97 s on 32 vCPUs (Intel Xeon)."]}}